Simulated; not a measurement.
{"formula": "WMoCr", "space_group": "Amm2", "property": "magnetic ground state among collinear orders", "method": {"name": "r²SCAN", "program": "dft", "known_error": "On metals of V to Ni other than oxides and halides in our tests, it told rightly whether a magnet has a net moment or is an antiferromagnet in 82 of 96, made strong magnets' net moments 14% too large on average, and gave moments to 13 of 22 that have no magnetic order. Its competing phases and elements may have used any of our builds. Put on one zero, their energies agreed within 0.13 meV per atom in nine of ten, but about one magnetic run in fifty ended in another state."}, "notes": ["The moments are spins alone, and a site's is that within a sphere whose radius is about 0.4 of its atom's shortest bond.", "A label such as W1 counts that element's sites, in the structure's order.", "The values with spin–orbit coupling rest on a further run, with no atom moved and the spins started along c. All the others leave it out.", "r²SCAN puts the magnetic metals Cr, Fe and Co too low in energy beside many of their compounds, so one that has been made can seem unstable, most of all where that element is among its competing phases.", "Plain r²SCAN's moments in the antiferromagnetic metals that we tested were about right where the measured ones are large, but 1 to 2 μB too high where those are about 2 μB or less. Plain r²SCAN also gives moments, small or large, to many metals that have no magnetic order."], "caution": "Some of these results are doubtful; see the notes after them.", "values": {"magnetic_order": "antiferromagnetic", "kind_of_order_is_decided_in_this_method": true, "net_moment_μB_per_formula_unit": 0.0, "site_moments_μB": {"W1": [0.16, -0.16], "W2": [0.27, -0.27], "Mo1": [0.37, -0.37], "Mo2": [0.2, -0.2], "Cr1": [0.62, -0.62], "Cr2": [0.76, -0.76]}, "with_spin_orbit": {"sizes_of_spin_moments_μB": {"W": 0.18, "Mo": {"from": 0.17, "to": 0.3}, "Cr": {"from": 0.53, "to": 0.65}}}, "without_it_on_the_same_k_points": {"sizes_of_spin_moments_μB": {"W": 0.19, "Mo": {"from": 0.18, "to": 0.31}, "Cr": {"from": 0.54, "to": 0.66}}}, "list_of_orders": [{"order": "the ground state's order (spins opposed in all of the Cr2–W2 pairs at 2.58 Å)", "energy_meV_per_magnetic_atom": -4.0}, {"order": "no moments", "energy_meV_per_magnetic_atom": 0}]}, "structure": {"cell": {"a": 4.354, "b": 3.071, "c": 12.963}, "sites": [["W", "2a", 0, 0, 0], ["W", "2b", 0.5, 0, 0.1692], ["Mo", "2a", 0, 0, 0.3284], ["Mo", "2b", 0.5, 0, 0.4983], ["Cr", "2a", 0, 0, 0.6676], ["Cr", "2b", 0.5, 0, 0.8302]], "relaxed_in": "r²SCAN", "starting_structure": "a calculated one from the Alexandria database"}, "ground_state": {"method": "r²SCAN", "program": "dft", "energy_above_hull_meV_per_atom": 152}, "notes_on_the_results": {"notes": ["By their coarse meshes of k-points, the list's energies can be several meV off.", "Spins are parallel out to 4.35 Å, and opposed in all of the Cr1–Cr2 pairs at 5.12 Å and in none of the Cr1–Cr1 pairs at 5.33 Å. The spins form (001) layers 2.1 to 4.4 Å apart, two up and two down. DFT often gives a metal weak moments that the real one lacks, so this one's may not be real.", "This is the lowest state found from 17 collinear starts. The list's distances and energies, per Cr, are from rougher runs with fewer k-points, on the structure relaxed from parallel spins. With the two compared states relaxed and with the full k-points, this state lies 5.2 meV per Cr below the state without moments."]}}